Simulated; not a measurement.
{"formula": "Y5ScAs6", "space_group": "C2/m", "property": "optical response and colour of a metal", "method": {"name": "r²SCAN", "program": "dft", "known_error": "In our tests on 21 metals, its reflectance near 633 nm missed the measured one by 4 percentage points in the median, but by 19 to 28 in copper, TiN and AuAl₂, and in an earlier test by 38 in VN."}, "notes": ["The spectrum is that of independent particles, without local fields or spin–orbit coupling. The free electrons' damping isn't calculated, but taken as 0.1 eV. The transitions between bands are smeared by 0.1 eV, and their lifetimes, which would smooth peaks and dips, are left out.", "A reflectance is a flat surface's at normal incidence, and the colour is that of its mirror reflection in daylight. They and ε are means over polarisations. The film is free-standing and has that mean ε, and the sunlight is AM1.5G. The sphere is far smaller than the wavelength, and a value for a range is a mean over photon energy.", "The lowest plasmon is taken as the first energy at which ε₁ rises through zero with an ε₂ under 2, or under 5 if that zero is sharp. The strongest peak of energy loss can lie far higher. Over 8 eV ε₁ often grazes zero, so the plasmon can be many eV wide, and another zero could have counted. Its energy hasn't been tested against measurement."], "values": {"unscreened_plasma_energy_of_free_electrons_eV": 1.89, "polarisation_of_plasmon_and_onset": "none, as they are those of the mean ε", "lowest_plasmon_eV": 16.33, "interband_onset_eV": null, "reflectance_percent": {"450 nm": 37, "550 nm": 37, "633 nm": 38, "650 nm": 38}, "permittivity_at_633_nm": {"ε1": 8.7, "ε2": 11}, "interband_ε2": {"0.5 eV": 1.2, "0.75 eV": 0.2, "1 eV": 4.4, "1.25 eV": 11, "1.5 eV": 14, "2 eV": 11, "3 eV": 10, "5 eV": 9.4}, "colour_CIELAB": {"L*": 67, "a*": 0, "b*": 1, "C*": 1}, "sunlight_absorbed_by_an_opaque_piece_percent": 62, "daylight_through_a_10_nm_film_percent": 38, "width_of_hyperbolic_range_eV": 0.0, "absorption_of_a_small_sphere_in_water_um2_per_um3": {"400 to 700 nm": 12, "700 to 1350 nm": 3.7}, "mean_interband_ε2_from_800_to_2500_nm": 6.2}, "structure": {"cell": {"a": 7.069, "b": 12.244, "c": 7.068, "beta": 109.49}, "sites": [["Y", "2a", 0, 0, 0], ["Y", "4g", 0, 0.3319, 0], ["Y", "4h", 0, 0.1662, 0.5], ["Sc", "2d", 0, 0.5, 0.5], ["As", "4i", 0.2565, 0, 0.7458], ["As", "8j", 0.2444, 0.3371, 0.7449]], "relaxed_in": "r²SCAN", "starting_structure": "a calculated one from the Alexandria database"}, "ground_state": {"method": "r²SCAN", "program": "dft", "energy_above_hull_meV_per_atom": 15, "magnetic_order": "none"}, "notes_on_the_results": {"notes": ["The mean ε₁ first rises through zero at 0.50 eV, but with an ε₂ of 4.0 that is too damped to count as a plasmon. With such a loss a zero counts only if its width is under a fifth of its energy, and this one's width is 0.12 eV, which depends on the assumed damping. The lowest zero that is sharp, or has little loss, is the plasmon at 16.33 eV.", "Up to 8 eV, the mean ε₂ of the transitions between bands has a local peak of 14 at 1.5 eV. It is already over 1 at 0.3 eV, the lowest energy that is looked at, so no onset is given. But it falls under 1 higher up. Counting only energies below 5 eV, it stays there longest from 0.52 eV, and that stretch ends at 0.87 eV. A clear window, in which it stays under 1 just above the plasmon, is looked for only where the plasmon lies under 5 eV.", "The absorption of a small sphere of it in water has no strong, clear peak between 0.5 and 5 eV, but rises to 44 μm² per μm³ by 5 eV. The sphere's plasmon needs ε₁ near −3.5 and a small ε₂.", "From 5.84 eV to 5.91 eV, ε₁ is negative for one polarisation and positive for another. But to count as hyperbolic it has to be larger in size than ε₂ in both, and no such range is 0.05 eV wide. Within that stretch it comes nearest at 5.88 eV, where ε is −0.18 + 9.1i at 4° from a and 0.12 + 8.7i nearly perpendicular to the ab plane."]}, "run_times": {"this_property": ["r²SCAN single point with independent-particle optics (12 atoms, 6×6×6 k-mesh, 190 bands, k·p interpolation between the k-points): 56 s on 16 vCPUs (AMD EPYC)."]}}